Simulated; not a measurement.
{"formula": "TlMgScTe3", "space_group": "P2_1/m", "property": "Bader charges", "method": {"name": "r²SCAN+rVV10, with Bader's analysis of the density", "program": "our DFT code", "known_error": "In our tests on over 100 crystals, our DFT code's and VASP's mean charges of an element differed by 0.01 e in the median, and by about 0.3 e at most, in perchlorates, where our DFT code's match a calculation with all the electrons."}, "notes": ["Sites are numbered by element in the order of the structure's list, and are given only where an element's atoms differ by 0.05 e or more.", "A Bader charge is not an oxidation state: in a salt it's usually smaller, and in an alloy it also counts how the atoms share the space.", "Our own script averages the atoms' charges, and gives any maximum of the density on a bond between two like atoms of a non-metal or metalloid to those atoms.", "The values leave out spin–orbit coupling.", "The remaining notes are on the crystal's structure and ground state.", "Without spin–orbit coupling, a narrow gap in r²SCAN+rVV10 of a compound of Sb, Te, Hg or Tl can be too wide as well as too narrow.", "With spin–orbit coupling a gap in r²SCAN+rVV10 is usually too narrow, so it needn't be nearer the real one than the gap without."], "values": {"mean_charges_e": {"Tl": 0.53, "Mg": 1.59, "Sc": 1.7, "Te": -1.27}, "charges_of_unlike_sites_e": {"Te1": -1.23, "Te2": -1.09, "Te3": -1.5}, "mean_basin_volumes_Å3": {"Tl": 32.5, "Mg": 6.8, "Sc": 12.2, "Te": 46.4}}, "structure": {"cell": {"a": 9.061, "b": 4.341, "c": 10.227, "beta": 106.57}, "sites": [["Tl", "2e", 0.2087, 0.25, 0.2325], ["Mg", "2e", 0.0825, 0.25, 0.612], ["Sc", "2e", 0.6686, 0.25, 0.1336], ["Te", "2e", 0.1133, 0.25, 0.8844], ["Te", "2e", 0.5414, 0.25, 0.8419], ["Te", "2e", 0.766, 0.25, 0.4572]], "relaxed_in": "r²SCAN+rVV10", "starting_structure": "a calculated one from the Alexandria database"}, "ground_state": {"method": "r²SCAN+rVV10", "program": "our DFT code", "energy_above_hull_meV_per_atom": 55, "magnetic_order": "none"}, "run_times": {"this_property": ["Our DFT code, r²SCAN+rVV10 single point with Bader charges (12 atoms, 100 k-points): 29 s on 16 vCPUs (Intel Xeon)."]}}